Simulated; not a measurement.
{"formula": "Pb3O4", "space_group": "P4_2/mbc", "property": "relaxed structure and ground state", "method": {"name": "PBEsol", "program": "dft", "in_general": "The crystal is relaxed with density functional theory in a plane-wave PAW code, using PBEsol, a GGA functional, with spin. DFT starts from a learned potential's guess (PET-MAD or PET-OMat) where that lies near the starting structure, and from the starting structure too where the guess goes far. A few collinear magnetic orders are tried wherever a moment survives, and the relaxation keeps the starting symmetry unless such an order lowers it. All this is at 0 K, for perfectly ordered crystals, without zero-point energy, spin–orbit coupling, a Hubbard U or long-range dispersion forces.", "caveats": ["Spin–orbit coupling, which is left out, may narrow or close this gap. In our tests on 186 insulators with lead, pooled over methods from PBE and r²SCAN to hybrids and G₀W₀, it took 0.3 eV off the gap in the median, and up to 1.4."]}, "values": {"volume_Å3_per_atom": 18.59, "density_g_per_cm3": 8.75, "formation_energy_eV_per_atom": -1.048, "band_gap_eV": 1.17, "least_direct_gap_eV": 1.25, "magnetic_order": "none"}, "structure": {"cell": {"a": 8.835, "c": 6.67}, "sites": [["Pb", "4d", 0, 0.5, 0.25], ["Pb", "8h", 0.1432, 0.1637, 0], ["O", "8g", 0.3279, 0.8279, 0.25], ["O", "8h", 0.093, 0.637, 0]], "relaxed_in": "PBEsol", "starting_structure": "a measured one from the Crystallography Open Database", "before_relaxation": {"space_group": "P4_2/mbc", "cell": {"a": 8.811, "c": 6.563}, "sites": [["Pb", "4d", 0, 0.5, 0.25], ["Pb", "8h", 0.14, 0.163, 0], ["O", "8g", 0.329, 0.829, 0.25], ["O", "8h", 0.096, 0.637, 0]]}}, "measured": ["Measured at 293 K: a = 8.811 Å and c = 6.563 Å (Gavarri and Weigel, Journal of Solid State Chemistry, 1975; COD 9012124). The relaxed volume is 2.2% larger. In the measured cell, the relaxed fractional coordinates put every atom within 0.03 Å of its measured place."], "notes_on_the_results": {"notes": ["Relaxed Pb₃O₄: space group P4_2/mbc, 28 atoms in the primitive cell, 18.59 Å³ per atom, 8.75 g/cm³", "Neighbours: Pb1 has 6 O (2 at 2.15 and 4 at 2.22 Å) [PbO₆ octahedron, angles 83 to 99°]. Pb2 has 4 O (2 at 2.22, 1 at 2.34 and 1 at 2.73 Å) [PbO₄, all to one side, with angles of 71, 87, 97 and 146°]. O1 has 3 Pb (1 at 2.15 and 2 at 2.22 Å). O2 has 4 Pb (2 at 2.22, 1 at 2.34 and 1 at 2.73 Å). The shortest Pb–Pb distance is 3.33 Å.", "Formation energy: −1.048 eV per atom, from fcc Pb (space group Fm-3m) and O₂ molecules.", "Magnetism: no moments survive from a start with parallel spins.", "Band gap (PBEsol): 1.17 eV, indirect, from M to Γ. The least direct gap is 1.25 eV, at Γ. Spin–orbit coupling, which is left out, may narrow or close this gap. In our tests on 186 insulators with lead, pooled over methods from PBE and r²SCAN to hybrids and G₀W₀, it took 0.3 eV off the gap in the median, and up to 1.4."]}, "run_times": {"this_calculation": ["PBEsol single point, 2 runs (28 atoms): 18 s (72 k-points) and 19 s (16 k-points, spin-polarised) on 4 vCPUs (AMD EPYC).", "PBEsol relaxation (28 atoms, 16 k-points, 6 steps): 53 s on 4 vCPUs (Intel Xeon).", "PBEsol single point with band energies (28 atoms, 16 k-points, bands at 28 k-points): 7 s on 16 vCPUs (AMD EPYC).", "PBEsol single point with band energies (28 atoms, 16 k-points, bands at 6 k-points): 11 s on 4 vCPUs (AMD EPYC).", "Together these used 8.6 vCPU-minutes."]}}